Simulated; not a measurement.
{"formula": "Cr2MnSi", "space_group": "Immm", "property": "magnetic ground state among collinear orders", "method": {"name": "r²SCAN", "program": "dft", "known_error": "On metals of V to Ni other than oxides and halides in our tests, it told rightly whether a magnet has a net moment or is an antiferromagnet in 82 of 96, made strong magnets' net moments 14% too large on average, and gave moments to 13 of 22 that have no magnetic order. Its competing phases and elements may have used any of our builds. Put on one zero, their energies agreed within 0.13 meV per atom in nine of ten, but about one magnetic run in fifty ended in another state."}, "notes": ["The moments are spins alone, and a site's is that within a sphere whose radius is about 0.4 of its atom's shortest bond.", "r²SCAN puts the magnetic metals Cr, Fe and Co too low in energy beside many of their compounds, so one that has been made can seem unstable, most of all where that element is among its competing phases.", "Plain r²SCAN's moments in the antiferromagnetic metals that we tested were about right where the measured ones are large, but 1 to 2 μB too high where those are about 2 μB or less. Plain r²SCAN also gives moments, small or large, to many metals that have no magnetic order."], "caution": "Some of these results are doubtful; see the notes after them.", "structure": {"cell": {"a": 2.905, "b": 3.843, "c": 8.078}, "sites": [["Cr", "4i", 0, 0, 0.2465], ["Mn", "2b", 0, 0.5, 0.5], ["Si", "2d", 0.5, 0, 0.5]], "relaxed_in": "r²SCAN", "starting_structure": "a calculated one from the Alexandria database"}, "values": {"magnetic_order": "antiferromagnetic", "kind_of_order_is_decided_in_this_method": true, "net_moment_μB_per_formula_unit": 0.0, "site_moments_μB": {"Cr": [1.53, -1.53], "Mn": [0.39, -0.39]}, "list_of_orders": [{"order": "the ground state's order (spins opposed in all of the Cr–Cr pairs at 2.41 Å, all of the Cr–Mn pairs at 2.46 Å and none of the Mn–Mn pairs at 2.91 Å)", "energy_meV_per_magnetic_atom": -73}, {"order": "spins opposed in all of the Cr–Cr pairs at 2.41 Å (0.9 μB on Cr and no moment on Mn)", "energy_meV_per_magnetic_atom": -15.5}, {"order": "spins opposed in half of the Cr–Cr pairs at 2.41 Å, half of the Cr–Mn pairs at 2.46 Å and all of the Mn–Mn pairs at 2.91 Å (0.2 μB on Cr and 0.9 μB on Mn)", "energy_meV_per_magnetic_atom": -1.9}, {"order": "no moments", "energy_meV_per_magnetic_atom": 0}]}, "ground_state": {"method": "r²SCAN", "program": "dft", "energy_above_hull_meV_per_atom": 121}, "notes_on_the_results": {"notes": ["By their coarse meshes of k-points, the list's energies can be several meV off.", "Spins are opposed in all of the Cr–Cr pairs at 2.41 Å and in none at 2.91 Å. The spins form alternating (010) layers, 1.9 Å apart.", "This is the lowest state found from 24 collinear starts. The list's distances and energies, per Cr, are from rougher runs with fewer k-points, on one structure close to the final one. With the two compared states relaxed and with the full k-points, this state lies 86 meV per Cr below the state whose large Mn spins are parallel. The list leaves out further states, from −0.6 up.", "In the relaxed state with parallel spins, an ion's moment is under half of its size here, so that difference isn't a coupling of the spins."]}}